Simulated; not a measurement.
{"material": "amorphous Sc₀.₈Y₀.₂O₁.₅ on SiGe₃", "family": "amorphous insulators on silicon, germanium and other cubic channels", "design": {"channel": "SiGe3", "host": "Sc", "guest": "Y", "share": 0.2, "nitrogen": 0}, "what": "one cell of amorphous Sc₀.₈Y₀.₂O₁.₅", "formula": "Sc32Y8O60", "method": "Quenched from the melt with the learned potential PET-MAD, which also gave the vibrations, and relaxed with its cell in r²SCAN (our DFT code). The gap with vibrations is from one snapshot, so its difference from the gap at rest is noisy. A gap is at Γ. It passes over one filled level for every 20 anions, and up to as many empty ones that are spread over fewer than ten atoms. The optical permittivity is from r²SCAN in VASP.", "check_against_measurements": {"summary": "This method failed its check, against internal photoemission from one group on 12 channels and photoemission from seven groups on silicon. Between channels, a change in the insulator's conduction edge over the channel's valence edge was 0.68 eV off (root mean square), where 0.5 was allowed and predicting no change gives 0.70. A change of insulator was 0.69 eV off for electrons, against 0.64, and 0.87 for holes, against 0.92. Without silica, both were about twice as far off as predicting no change. Against internal photoemission, the conduction edges of insulators other than silica lay 0.5 eV too low on silicon, on average, and 0.5 eV too high on germanium. Barriers for holes were 0.7 eV too high on average, and Al₂O₃'s and HfO₂'s on silicon 0.9 to 2.3 eV too high. Nine of the alloy channels weren't compared, SiGe among them. The channel's gap, which the barrier for electrons subtracts, is unchecked, as are the density, the permittivity and the bonds.", "properties": {}}, "caveats": ["By our own rule, a cell is partly crystallised if its cations' strongest Bragg peak is over half a perfect crystal's. Glassy ones have 0.15 to 0.4 of it, and some lie between.", "The hybrid's gaps of these glasses can miss those of real films by about 2 eV either way. Silica's is 9.9 eV against a measured 8.9 (Afanas'ev and Stesmans, 2000)."], "quench_ps": 14.1, "partly_crystallised": false, "gap_ev": {"r2scan": 4.398, "hse06": 5.515, "dielectric_dependent_pbe0": 6.259, "dielectric_dependent_pbe0_with_vibrations": 6.122}, "cations": {"Sc": {"anions_around": 5.781, "median_bond_angstrom": 2.097}, "Y": {"anions_around": 6.375, "median_bond_angstrom": 2.288}}, "largest_force_left_ev_angstrom": 0.039, "structure_from_learned_potential": {"lattice_angstrom": [[10.961, 0.0, 0.0], [0.0, 10.961, 0.0], [0.0, 0.0, 10.961]], "sites_fractional": [["O", 0.2567, 0.5154, 0.4394], ["Sc", 0.3502, 0.9001, 0.7552], ["O", 0.0593, 0.5428, 0.6077], ["O", 0.2659, 0.4744, 0.1526], ["Sc", 0.6149, 0.5717, 0.0953], ["Sc", 0.3878, 0.5643, 0.2781], ["O", 0.2748, 0.1816, 0.8316], ["Sc", 0.0938, 0.4338, 0.4571], ["O", 0.5125, 0.4357, 0.1838], ["O", 0.5564, 0.3782, 0.6716], ["Sc", 0.8617, 0.214, 0.7855], ["O", 0.9581, 0.4232, 0.1389], ["Y", 0.8346, 0.4632, 0.3191], ["O", 0.8277, 0.2457, 0.6043], ["O", 0.7014, 0.4273, 0.9975], ["Sc", 0.6735, 0.2332, 0.0182], ["Sc", 0.8771, 0.0129, 0.9981], ["Sc", 0.3467, 0.6212, 0.8356], ["O", 0.2718, 0.9333, 0.1047], ["Sc", 0.6438, 0.0235, 0.805], ["O", 0.6791, 0.3424, 0.4346], ["O", 0.7416, 0.2343, 0.2024], ["Y", 0.9406, 0.2294, 0.1872], ["Sc", 0.3815, 0.3385, 0.0851], ["O", 0.5681, 0.8684, 0.3321], ["O", 0.461, 0.0394, 0.8557], ["O", 0.2634, 0.1874, 0.0924], ["O", 0.3429, 0.7324, 0.6804], ["O", 0.8699, 0.2278, 0.9809], ["Y", 0.6574, 0.7014, 0.3813], ["Y", 0.7807, 0.708, 0.8228], ["O", 0.066, 0.0298, 0.5637], ["Sc", 0.4591, 0.2175, 0.7643], ["O", 0.0636, 0.6941, 0.1349], ["O", 0.9081, 0.6047, 0.96], ["O", 0.7494, 0.6145, 0.2219], ["O", 0.7049, 0.7284, 0.0169], ["O", 0.4872, 0.6863, 0.168], ["O", 0.0436, 0.1148, 0.3226], ["Sc", 0.4173, 0.115, 0.4727], ["Sc", 0.2276, 0.635, 0.5827], ["Sc", 0.118, 0.7089, 0.3098], ["Sc", 0.9717, 0.1786, 0.4891], ["O", 0.5714, 0.0953, 0.6327], ["O", 0.5131, 0.5951, 0.9214], ["O", 0.3554, 0.232, 0.6104], ["Sc", 0.692, 0.1588, 0.5091], ["O", 0.9504, 0.8523, 0.9464], ["Sc", 0.9214, 0.9411, 0.338], ["Sc", 0.1971, 0.1449, 0.671], ["O", 0.7866, 0.5616, 0.4944], ["O", 0.4526, 0.3377, 0.9171], ["O", 0.2963, 0.7266, 0.314], ["O", 0.4096, 0.2865, 0.3832], ["O", 0.1768, 0.9182, 0.8077], ["O", 0.0959, 0.8906, 0.3016], ["O", 0.1901, 0.6216, 0.9247], ["Sc", 0.5688, 0.2875, 0.2922], ["Sc", 0.1772, 0.05, 0.2104], ["O", 0.7137, 0.543, 0.7465], ["O", 0.5754, 0.1171, 0.3717], ["O", 0.6962, 0.0471, 0.0057], ["Sc", 0.096, 0.4195, 0.7417], ["O", 0.8274, 0.0691, 0.4281], ["O", 0.3134, 0.0112, 0.3466], ["Y", 0.6527, 0.0141, 0.2126], ["O", 0.9019, 0.7689, 0.6801], ["Sc", 0.5922, 0.4441, 0.8442], ["Y", 0.4154, 0.4163, 0.5349], ["O", 0.5069, 0.9307, 0.1003], ["Y", 0.1616, 0.8131, 0.9826], ["O", 0.0043, 0.5725, 0.3698], ["O", 0.3634, 0.7966, 0.9116], ["O", 0.8408, 0.9282, 0.1734], ["Sc", 0.8756, 0.7278, 0.0918], ["O", 0.0396, 0.1462, 0.7893], ["O", 0.8299, 0.0258, 0.8001], ["Sc", 0.8867, 0.4259, 0.9605], ["O", 0.8507, 0.7911, 0.4082], ["Sc", 0.4092, 0.8508, 0.2407], ["O", 0.1012, 0.379, 0.9335], ["O", 0.6201, 0.8422, 0.814], ["O", 0.3094, 0.9991, 0.5953], ["O", 0.1168, 0.7642, 0.5069], ["O", 0.1044, 0.2948, 0.5905], ["Sc", 0.537, 0.7957, 0.9723], ["Sc", 0.1166, 0.5214, 0.0612], ["Sc", 0.9343, 0.6769, 0.5274], ["Sc", 0.3986, 0.0617, 0.0286], ["O", 0.5109, 0.1887, 0.1201], ["Sc", 0.7355, 0.4242, 0.6073], ["O", 0.9138, 0.3932, 0.7782], ["O", 0.2818, 0.4954, 0.7032], ["O", 0.6631, 0.2263, 0.8307], ["O", 0.9644, 0.3269, 0.3791], ["Y", 0.994, 0.9338, 0.7336], ["Sc", 0.1336, 0.1971, 0.9437], ["O", 0.0413, 0.0842, 0.0722], ["Sc", 0.1908, 0.9304, 0.468], ["O", 0.5069, 0.5689, 0.4204]]}, "structure_after_r2scan": {"lattice_angstrom": [[10.927, -0.159, 0.101], [-0.159, 11.082, 0.028], [0.101, 0.028, 10.872]], "sites_fractional": [["O", 0.2636, 0.5046, 0.4345], ["Sc", 0.3526, 0.9035, 0.7524], ["O", 0.0675, 0.5437, 0.6052], ["O", 0.2659, 0.471, 0.1504], ["Sc", 0.6134, 0.5722, 0.0982], ["Sc", 0.3841, 0.5625, 0.2786], ["O", 0.277, 0.1808, 0.8297], ["Sc", 0.0958, 0.4332, 0.4543], ["O", 0.5116, 0.4369, 0.1892], ["O", 0.5587, 0.3754, 0.6752], ["Sc", 0.8638, 0.2139, 0.7871], ["O", 0.9565, 0.4278, 0.136], ["Y", 0.8365, 0.4657, 0.3202], ["O", 0.8298, 0.2455, 0.6041], ["O", 0.6974, 0.4284, 0.9988], ["Sc", 0.6724, 0.2335, 0.0172], ["Sc", 0.8758, 0.0119, 0.9995], ["Sc", 0.3463, 0.6266, 0.8284], ["O", 0.265, 0.9327, 0.1019], ["Sc", 0.6441, 0.0225, 0.8084], ["O", 0.678, 0.343, 0.4378], ["O", 0.7417, 0.2332, 0.2031], ["Y", 0.9399, 0.234, 0.1845], ["Sc", 0.3823, 0.3352, 0.0907], ["O", 0.5686, 0.8623, 0.3327], ["O", 0.4598, 0.0393, 0.8578], ["O", 0.2633, 0.1854, 0.0931], ["O", 0.3455, 0.7388, 0.6732], ["O", 0.8683, 0.2339, 0.9804], ["Y", 0.6615, 0.7019, 0.3895], ["Y", 0.775, 0.7103, 0.825], ["O", 0.0664, 0.0317, 0.5619], ["Sc", 0.4637, 0.214, 0.7632], ["O", 0.0621, 0.6938, 0.1315], ["O", 0.8998, 0.6086, 0.9591], ["O", 0.7477, 0.6146, 0.2247], ["O", 0.7011, 0.731, 0.0214], ["O", 0.479, 0.6865, 0.1612], ["O", 0.0395, 0.1172, 0.3196], ["Sc", 0.4147, 0.1152, 0.4677], ["Sc", 0.2392, 0.6363, 0.5687], ["Sc", 0.1108, 0.7156, 0.3072], ["Sc", 0.9725, 0.179, 0.488], ["O", 0.5719, 0.0927, 0.6374], ["O", 0.5094, 0.5956, 0.9195], ["O", 0.3598, 0.2311, 0.6093], ["Sc", 0.6918, 0.1595, 0.5114], ["O", 0.948, 0.8537, 0.9461], ["Sc", 0.9185, 0.9435, 0.3397], ["Sc", 0.1985, 0.1459, 0.6698], ["O", 0.7902, 0.5593, 0.4982], ["O", 0.4577, 0.3284, 0.9225], ["O", 0.291, 0.7221, 0.3215], ["O", 0.4095, 0.2823, 0.3796], ["O", 0.1773, 0.9198, 0.8047], ["O", 0.0932, 0.895, 0.3042], ["O", 0.1864, 0.6205, 0.917], ["Sc", 0.5719, 0.2865, 0.2919], ["Sc", 0.1733, 0.0498, 0.2086], ["O", 0.7176, 0.5413, 0.7505], ["O", 0.5757, 0.1164, 0.3735], ["O", 0.6949, 0.0485, 0.0075], ["Sc", 0.1014, 0.4216, 0.7389], ["O", 0.825, 0.0663, 0.4337], ["O", 0.3135, 0.0084, 0.3436], ["Y", 0.6505, 0.0141, 0.2137], ["O", 0.9001, 0.7702, 0.6804], ["Sc", 0.5872, 0.4474, 0.847], ["Y", 0.4201, 0.4127, 0.5342], ["O", 0.5021, 0.9309, 0.1031], ["Y", 0.1601, 0.8109, 0.9774], ["O", 0.0085, 0.5713, 0.3694], ["O", 0.361, 0.7965, 0.9088], ["O", 0.8371, 0.9305, 0.1755], ["Sc", 0.8728, 0.7282, 0.0924], ["O", 0.0408, 0.1474, 0.7902], ["O", 0.8306, 0.0257, 0.8022], ["Sc", 0.8829, 0.4309, 0.957], ["O", 0.8607, 0.7854, 0.4069], ["Sc", 0.4078, 0.8478, 0.2453], ["O", 0.1039, 0.3796, 0.9309], ["O", 0.6176, 0.8424, 0.8175], ["O", 0.3088, 0.0011, 0.5943], ["O", 0.1193, 0.7626, 0.5084], ["O", 0.1076, 0.2965, 0.5892], ["Sc", 0.531, 0.7927, 0.979], ["Sc", 0.1187, 0.5197, 0.0599], ["Sc", 0.9402, 0.674, 0.5327], ["Sc", 0.3972, 0.0611, 0.0314], ["O", 0.5108, 0.188, 0.1246], ["Sc", 0.7414, 0.4209, 0.6138], ["O", 0.916, 0.3943, 0.7745], ["O", 0.2904, 0.4998, 0.6956], ["O", 0.6677, 0.2218, 0.83], ["O", 0.9635, 0.3274, 0.3769], ["Y", 0.9931, 0.9344, 0.7354], ["Sc", 0.1352, 0.1995, 0.9423], ["O", 0.0375, 0.0878, 0.0703], ["Sc", 0.1896, 0.9294, 0.4704], ["O", 0.5068, 0.5717, 0.4205]]}, "run_times": ["r²SCAN and HSE06 on the channel's crystal in our DFT code (8 atoms): 227 s on 16 vCPUs (AMD EPYC).", "melt, quench and vibrations of the glass with PET-MAD, 6 runs (100 atoms): 1,062 to 2,041 s each on 4 vCPUs (AMD EPYC, Intel Xeon).", "r²SCAN relaxation of the glass in our DFT code, 6 runs (100 atoms): 71 to 405 s each on 16 vCPUs (AMD EPYC, Intel Xeon).", "levels of the glass in our DFT code, once with HSE06 and twice with dielectric-dependent PBE0, 6 runs (100 atoms): 217 to 459 s each on 16 vCPUs (AMD EPYC, Intel Xeon).", "melt and quench of the insulator on the channel with PET-MAD, 10 runs (229 atoms): 816 to 1,332 s each on 16 vCPUs (AMD EPYC, Intel Xeon).", "r²SCAN relaxation of the stack in our DFT code, 10 runs (229 atoms): 188 to 735 s each on 16 vCPUs (AMD EPYC, Intel Xeon)."]}